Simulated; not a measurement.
{"formula": "Ca4AgZn2", "space_group": "I4/mmm", "property": "plasma frequency and Fermi velocity", "method": {"name": "r²SCAN", "program": "The DFT code and BoltzTraP2 26.3.1", "known_error": "In our tests on 28 metals, its plasma frequencies missed the measured ones by 13% in the median and were mostly too high, most of all in the magnets Fe and FeSn, at 1.7 and 2.6 times the measured."}, "notes": ["BoltzTraP2 interpolated the bands from 900 irreducible k-points. The sums over the Fermi surface are at 300 K, without spin–orbit coupling. The plasma frequency is Drude's, unscreened. All electrons are taken to have one mean free path λ, which isn't calculated. Correlations that make electrons heavier are left out.", "These are the figures of the magnetic order that is given, and can change much with that order."], "values": {"plasma_frequency_eV": 4.03, "rms_fermi_velocity_1e5_m_per_s": 5.25, "resistivity_times_mean_free_path_1e-16_ohm_m2": 17.8, "lowest_plasma_frequency_eV": 3.88, "highest_plasma_frequency_eV": 4.32, "resistivity_times_mean_free_path_along_best_axis_1e-16_ohm_m2": 16.8, "resistivity_times_mean_free_path_along_worst_axis_1e-16_ohm_m2": 18.3}, "structure": {"cell": {"a": 7.379, "c": 7.274}, "sites": [["Ca", "8f", 0.25, 0.25, 0.25], ["Ag", "2a", 0, 0, 0], ["Zn", "4c", 0, 0.5, 0]], "relaxed_in": "r²SCAN", "starting_structure": "a calculated one from the Alexandria database"}, "ground_state": {"method": "r²SCAN", "program": "dft", "energy_above_hull_meV_per_atom": 84, "magnetic_order": "antiferromagnetic"}, "notes_on_the_results": {"notes": ["The plasma frequency is 3.88 eV in the ab plane and 4.32 along c, with a root mean square of 4.03. On their own k-mesh, these sums have 0.64 states per eV and atom at the Fermi level.", "The resistivity times λ is 18.3 × 10⁻¹⁶ Ω m² in the ab plane and 16.8 along c, with a harmonic mean of 17.8.", "The remaining notes are on the crystal's structure and ground state.", "Each spin is spread over several atoms or lies between them. The spin density's absolute value adds up to 1.36 μB per formula unit, and the moments within atomic spheres, without their signs, to 0.27. The state that counts as parallel spins has a net moment of 0.87 μB per formula unit, though part of that state's own spin density is opposed, so that its absolute value adds up to 1.51. DFT often gives a metal weak moments that the real one lacks, so this one's may not be real."]}, "run_times": {"this_property": ["r²SCAN single point with band energies, 3 runs (14 atoms, 256 k-points, spin-polarised): from 2.9 min (bands at 30 k-points) to 6.4 min (bands at 150 k-points) on 4 vCPUs (Intel Xeon), summing to 14 min.", "r²SCAN single point with band energies, 7 runs (14 atoms, 256 k-points, spin-polarised): from 64 s (bands at 320 k-points) to 4.4 min (bands at 360 k-points) on 16 vCPUs (Intel Xeon), summing to 15 min.", "BoltzTraP2, band interpolation and Boltzmann transport, 5 runs (14 atoms, 20 bands): from 8 s (30 irreducible k-points) to 18 s (900 irreducible k-points) on 4 vCPUs, summing to 54 s.", "Together these used 5.0 vCPU-hours."]}}